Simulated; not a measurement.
{"formula": "SrFeO3", "space_group": "C222_1", "property": "relaxed structure and formation energy", "method": {"name": "r²SCAN+U (U = 2.5 eV on Fe)", "program": "dft", "known_error": "On oxides and halides with a U in our tests, it missed measured formation enthalpies by 0.03 eV per atom and volumes by 1% on average. Its competing phases and elements may have used any of our builds. Put on one zero, their energies agreed within 0.13 meV per atom in nine of ten, but about one magnetic run in fifty ended in another state."}, "notes": ["A learned potential took the relaxation's first steps, and DFT finished it. No distortion of lower symmetry was looked for, except any that an order of spins or orbitals brings, so the crystal may be unstable against one.", "The hull is built from a list of measured and predicted phases of these elements, in the same method. Most of those were relaxed by a learned potential and then loosely by DFT, which in a few left the potential's cell as it was.", "The energies of the metals with a U, and of O₂, F₂ and Cl₂, each have a shift that is fitted to measured formation enthalpies.", "A label such as Sr1 counts that element's sites, in the structure's order.", "The formation energy is relative to fcc Sr (ferromagnetic in r²SCAN, unlike the real metal; the moments lower that metal by about 8 meV per Sr atom), Fe's fitted energy and O₂'s fitted energy.", "In our tests on oxides, the gap in r²SCAN with a U missed measured ones by 0.5 eV on average, and was about as often too wide as too narrow.", "r²SCAN+U can choose the wrong magnetic order, or give one to a crystal that really has none."], "caution": "Some of these results are doubtful; see the notes after them.", "structure": {"cell": {"a": 5.483, "b": 9.486, "c": 9.289}, "sites": [["Sr", "4a", 0.0202, 0, 0], ["Sr", "4b", 0, 0.3346, 0.25], ["Fe", "8c", 0.0145, 0.3344, 0.8877], ["O", "4a", 0.5465, 0, 0], ["O", "4b", 0, 0.8182, 0.25], ["O", "8c", 0.2235, 0.247, 0.4798], ["O", "8c", 0.2315, 0.4134, 0.7222]], "relaxed_in": "r²SCAN+U (U = 2.5 eV on Fe)", "before_relaxation": {"source": "a guess, made by putting other elements into another crystal's structure, and relaxing or resizing it with learned potentials", "space_group": "C222_1", "cell": {"a": 5.472, "b": 9.466, "c": 9.165}, "sites": [["Sr", "4a", 0.016, 0, 0], ["Sr", "4b", 0, 0.3352, 0.25], ["Fe", "8c", 0.0125, 0.3332, 0.8877], ["O", "4a", 0.5336, 0, 0], ["O", "4b", 0, 0.8224, 0.25], ["O", "8c", 0.2266, 0.2481, 0.4867], ["O", "8c", 0.2328, 0.4115, 0.731]]}}, "values": {"formation_energy_eV_per_atom": -2.19, "energy_above_hull_meV_per_atom": 47, "band_gap_eV": 0.16, "gap_is_direct": false, "least_direct_gap_eV": 0.19, "density_g_per_cm3": 5.26, "volume_Å3_per_atom": 12.08, "magnetic_order": "antiferromagnetic", "kind_of_order_is_decided_in_this_method": true, "net_moment_μB_per_formula_unit": 0.0, "dimensions_of_bonding": 3, "is_polar": false, "nearest_neighbours_Å": {"Fe–O": 1.84, "Sr–O": 2.6}, "neighbours": {"Sr1": "12 O at 2.60 to 3.14 Å [SrO₁₂ cuboctahedron]", "Sr2": "12 O at 2.60 to 3.03 Å [SrO₁₂ anticuboctahedron]", "Fe": "6 O at 1.84 to 2.08 Å [FeO₆ octahedron, uneven bonds, angles 79 to 94°]", "O1 and O3": "2 Fe at 1.84 to 1.98 Å (169° apart) and 4 Sr at 2.60 to 3.03 Å", "O2": "2 Fe at 1.93 Å (83° apart) and 4 Sr (2 at 2.75 and 2 at 2.89 Å)", "O4": "2 Fe at 1.85 and 2.08 Å (81° apart) and 4 Sr (3 at 2.61 to 2.79 and 1 at 3.14 Å)"}, "shortest_distances_of_other_pairs_Å": {"Fe–Fe": 2.56, "Sr–Fe": 3.3, "Sr–Sr": 3.84}, "lowest_mixture_of_other_formulas": [{"formula": "Sr16Fe16O47", "space_group": "I4/mmm", "share_of_atoms": 0.988, "formation_energy_eV_per_atom": -2.255, "structure_is_from": "the Materials Project"}, {"formula": "O2", "share_of_atoms": 0.013}], "energy_above_that_mixture_meV_per_atom": 37}, "measured": ["Measured on SrFeO3 (Pm-3m): band gap 0.0 eV (film, ellipsometry).", "Measured on SrFeO3 (perovskite, Pm-3m): density 5.488 g/cm³ (from unit-cell volume).", "Measured on SrFeO3 (Pm-3m): saturation moment per atom 0.7 μB (in a saturating field, 4 K, pulsed-field magnetization along [111])."], "notes_on_the_results": {"notes": ["Through its 12 O, Sr1 shares faces with 8 Sr and 6 Fe, and corners with 6 Sr and 6 Fe. Through its 12 O, Sr2 shares faces with 6 Sr and 8 Fe, and corners with 12 Sr. Through its 6 O, Fe shares faces with 7 Sr and 1 Fe, and corners with 3 Sr and 3 Fe (Fe–O–Fe 169°).", "The crystal lies 47 meV per atom above another structure of this formula, one from the Materials Project in space group Pm-3m. That structure has a formation energy of −2.236 eV per atom and 11.4 Å³ per atom, and is listed with 5 atoms in its primitive cell. On its own mesh of k-points, that structure's gap is zero in r²SCAN+U (a full calculation may find another magnetic order, and a gap that differs by about 1 eV).", "The relaxed crystal is itself among the listed phases, one built by analogy with a form of SrMnO₃.", "Occupations of the d shells' natural orbitals, out of 1 for each spin, with U = 2.5 eV on Fe: Fe, majority 1.00 × 3, 0.95, 0.76 and minority 0.36, 0.29, 0.18, 0.17, 0.15.", "The electrons with a U may settle in several states, and this is the lowest that a search found in this cell.", "The band gap is indirect, from a point near k = (0.19, 1, 0.49) to the zone-boundary point k = (0, 1, 0.5). At their nearest, the two edges' k-points lie 0.22 Å⁻¹ apart. The least direct gap lies at the zone-boundary point k = (0, 1, 0.5). Here k is in the reciprocal axes of the conventional cell."]}, "run_times": {"relaxation_and_ground_state": ["The learned potential PET-OMat, first guess at the structure, which DFT may not use (20 atoms): 10 s on 4 vCPUs (AMD EPYC).", "r²SCAN+U single point, 14 runs (20 atoms): from 18 s (24 k-points, spin-polarised, light settings) to 46 s (48 k-points, spin-polarised) on 4 vCPUs (AMD EPYC), summing to 7.5 min.", "r²SCAN+U single point, 14 runs (spin-polarised): from 13 s (20 atoms, 108 k-points, light settings) to 45 s (40 atoms, 72 k-points, light settings) on 16 vCPUs (AMD EPYC), summing to 5.9 min.", "r²SCAN+U search for the lowest filling of the orbitals, 3 runs (20 atoms, 16 k-points, spin-polarised, light settings): 25 to 43 s each on 4 vCPUs (AMD EPYC), summing to 1.7 min.", "r²SCAN+U relaxation, 8 runs (spin-polarised): from 38 s (20 atoms, 108 k-points, 8 steps) to 2.1 min (20 atoms, 180 k-points, 9 steps) on 16 vCPUs (AMD EPYC), summing to 9.9 min.", "r²SCAN+U single point with band energies, 4 runs (20 atoms, 180 k-points, spin-polarised): from 29 s (bands at 24 k-points) to 56 s (bands at 166 k-points) on 16 vCPUs (AMD EPYC), summing to 2.5 min.", "Together these used 5.5 vCPU-hours."]}}